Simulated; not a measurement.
{"material": "AlN with Zn on 25% of the cation sites and Sn on 25% of the cation sites, stress-free", "series": ["AlN with 12 Zn on cation sites and 12 X on cation sites, in a cell of 48 formula units, stress-free: the element X changes", "AlN with 12 X on cation sites and 12 Sn on cation sites, in a cell of 48 formula units, stress-free: the element X changes", "AlN with n Zn on cation sites and n Sn on cation sites, in a cell of 48 formula units, stress-free: the number n changes"], "method": "Plane-wave PAW DFT in our DFT code, with static nuclei, in a neutral periodic cell of 48 formula units, Al24Zn12Sn12N48. Structures were searched with the learned potential PET-MAD, which also proposed the steps, and relaxed on r²SCAN+rVV10's forces at the k-point (¼, ¼, ¼). Values in r²SCAN, PBEsol and LDA are each relaxed again in that functional, on its own lattice, and HSE06's are single points on the r²SCAN+rVV10 structures. Energies, gaps and charges are taken on four k-points that include Γ, after a search for lower electronic states, which also tries spin in the main method, and in the others if the gap is narrow. A gap is between the last filled and the first empty level there, a defect's included. The smooth cutoff is centred at 570 eV, or 510 eV in HSE06. The cell's size and c/a are free, and it keeps its hexagonal shape. The cations are in one fixed quasi-random arrangement. Coordinations are Hoppe's effective ones, with their weighted bond lengths. The dopants' and vacancies' sites aren't searched again in the reversed state, so it can differ in energy. Uniform reversal is a climbing elastic band on which the columns of atoms along c are held in step. The atoms are otherwise free. A barrier is its top over the starting state. That top wasn't tested for a second unstable direction, so a lower way may lie beside it. The polarisation is half the charge that a reversal moves along c, by Berry phases. Those phases, and the images' and the reversed state's energies, are at (¼, ¼, ¼). The steepest slope is the field along c at which the band's own path would run downhill throughout. Nothing is relaxed in a field, so it only estimates the intrinsic coercive field. Real films switch by nuclei and moving walls, at lower fields. The free path holds no atoms, and its barrier depends on the cell's size. It was searched with PET-MAD, on which its way between the saddles rests. The other methods have only the saddle that is highest in the main one.", "known_errors": ["The checks against measurements give mean differences, for r²SCAN+rVV10 unless another method is named. Our marks were set beforehand. A value's is in brackets, and changes between compositions or stresses have to be within 50% of their size, with 80% going the right way.", "The polarisation, against the remanent one of AlScN, AlBN, AlYN, AlGdN, GaScN and ZnMgO films: 7% off on 15 values (mark 10%); the changes are 37% off; 6 of 6 go the right way. This met our marks.", "The steepest slope of a uniform reversal's energy against its polarisation, in stress-free cells, against alloy films' coercive fields: 4.0 times as large on 9 values (mark 50%). This missed our marks. In clamped AlScN it's 6 times. Films switch by nuclei and moving walls.", "That slope's relative changes, against those of coercive fields: the changes are 39% off; 12 of 14 go the right way. This met our marks.", "Barriers have no measured values. Other dopants weren't checked, nor the effects of vacancies.", "VASP's r²SCAN+rVV10 differs by 1% on 6 barriers (of 228 meV per formula unit on average).", "In undoped crystals, on 24 barriers (of 409 meV per formula unit on average), the differences from the RPA are 3% for r²SCAN+rVV10, 4% for r²SCAN, 8% for PBEsol, 4% for LDA and 2% for HSE06.", "The free path is searched twice, the second time harder, and the lower sound one is kept. ", "Our DFT code warns that the Berry phases' mesh is coarse, but 2×2×4 k-points changed 7 polarisations by 0.2% at most.", "Another quasi-random arrangement of the dopants changed 12 uniform barriers by 4% on average, and 19 meV per formula unit at most."], "starting_state": {"r²SCAN+rVV10": {"a_A": 3.235, "c_A": 5.222, "c_over_a": 1.614, "mean_u": 0.3789, "least_and_most_buckling_of_a_column_A": [0.51, 0.74], "volume_per_cation_site_A3": 23.67, "by_element": {"Al": {"coordination": 3.9, "bond_A": 1.901, "bader_charge_e": 2.49}, "Zn": {"coordination": 3.9, "bond_A": 2.031, "bader_charge_e": 1.1}, "Sn": {"coordination": 3.9, "bond_A": 2.052, "bader_charge_e": 2.02}, "N": {"coordination": 3.8, "bond_A": 1.96, "bader_charge_e": -2.03}}}, "gap_eV": {"r²SCAN+rVV10": 0.9, "HSE06": 1.74}}, "uniform_reversal": {"by the layered hexagonal structure": {"motion": "Each buckled layer flattens, and buckles the other way.", "barrier_meV_per_formula_unit": {"r²SCAN+rVV10": 293.7, "r²SCAN": 302.3, "PBEsol": 271.7, "LDA": 279.0, "HSE06": 296.0}, "polarisation_uC_per_cm2": {"r²SCAN+rVV10": 126.9, "r²SCAN": 126.4, "PBEsol": 126.8, "LDA": 129.2}, "steepest_slope_as_a_field_there_and_back_MV_per_cm": {"r²SCAN+rVV10": [29.2, 29.7], "r²SCAN": [30.2, 30.7], "PBEsol": [27.0, 27.2], "LDA": [27.7, 28.1]}, "reversed_state's_energy_meV_per_formula_unit": {"r²SCAN+rVV10": -3.6, "r²SCAN": -3.2, "PBEsol": -2.5, "LDA": -3.1}, "r²SCAN+rVV10": {"anions'_mean_travel_against_the_cations_A": 1.265, "effective_charge_of_an_anion_over_that_travel_e": -2.96, "images": {"charge_switched_uC_per_cm2": [0.0, 7.6, 18.7, 34.5, 57.3, 88.3, 125.2, 164.2, 196.4, 219.2, 234.8, 245.9, 253.8], "energy_meV_per_formula_unit": [0.0, 17.4, 63.8, 129.2, 202.6, 267.1, 294.4, 265.2, 199.0, 126.1, 60.9, 14.1, -3.6], "largest_force_left_eV_per_A": 0.04}}, "top": {"r²SCAN+rVV10": {"a_A": 3.412, "c_A": 4.513, "c_over_a": 1.323, "mean_u": 0.4987, "least_and_most_buckling_of_a_column_A": [0.0, 0.01], "volume_per_cation_site_A3": 22.75, "by_element": {"Al": {"coordination": 4.1, "bond_A": 1.944, "bader_charge_e": 2.51}, "Zn": {"coordination": 3.7, "bond_A": 2.046, "bader_charge_e": 1.14}, "Sn": {"coordination": 4.5, "bond_A": 2.088, "bader_charge_e": 2.13}, "N": {"coordination": 4.0, "bond_A": 2.0, "bader_charge_e": -2.07}}}, "gap_eV": {"r²SCAN+rVV10": 0.62, "HSE06": 1.43}}}}, "lowest_free_path_found": {"search": "PET-MAD relaxed 10 paths, towards 1 reversed state. The one that was kept, by its r²SCAN+rVV10 top, began as the route by the layered hexagonal structure, taken by single columns. It has 17 high summits in PET-MAD, of which r²SCAN+rVV10 refined 1.", "barrier_meV_per_formula_unit": {"r²SCAN+rVV10": 90.5, "r²SCAN": 86.4, "PBEsol": 87.8, "LDA": 91.9, "HSE06": 84.7}, "r²SCAN+rVV10": {"barrier_eV_per_cell": 4.34, "barrier_over_the_lowest_uniform_one": 0.31, "columns_at_the_top": {"under a fifth of the way": 7, "on their way": 1, "over four fifths of the way": 16}}, "top": {"r²SCAN+rVV10": {"a_A": 3.25, "c_A": 5.264, "c_over_a": 1.62, "mean_u": 0.545, "least_and_most_buckling_of_a_column_A": [-0.76, 0.77], "volume_per_cation_site_A3": 24.08, "by_element": {"Al": {"coordination": 3.9, "bond_A": 1.897, "bader_charge_e": 2.5}, "Zn": {"coordination": 3.8, "bond_A": 2.028, "bader_charge_e": 1.1}, "Sn": {"coordination": 3.9, "bond_A": 2.049, "bader_charge_e": 2.05}, "N": {"coordination": 3.8, "bond_A": 1.957, "bader_charge_e": -2.04}}}, "gap_eV": {"r²SCAN+rVV10": 0.67, "HSE06": 1.49}}}, "changes": {"from": "AlN, stress-free", "the barrier to uniform reversal by the layered hexagonal structure, in meV per formula unit": {"r²SCAN+rVV10": 67.5, "r²SCAN": 67.5, "PBEsol": 77.2, "LDA": 84.9, "HSE06": 72.4, "methods_agree_on_the_sign": "yes"}, "the barrier on the lowest free path found, in meV per formula unit": {"r²SCAN+rVV10": -4.5, "r²SCAN": -5.0, "PBEsol": -4.7, "LDA": -4.1, "HSE06": -7.3, "methods_agree_on_the_sign": "yes"}, "the polarisation that reverses by the layered hexagonal structure, in μC/cm²": {"r²SCAN+rVV10": -8.1, "r²SCAN": -8.3, "PBEsol": -7.0, "LDA": -6.8, "methods_agree_on_the_sign": "yes"}}, "r²SCAN+rVV10_structure_at_the_top_by_the_layered_hexagonal_structure": {"cell_A": [[10.236, 0.0, 0.0], [0.0, 11.82, 0.0], [0.0, 0.0, 9.025]], "fractional_positions": {"Al": "0.9974 0.0102 0.9929; 0.1613 0.2440 0.9720; 0.9946 0.0072 0.4507; 0.1615 0.2460 0.4666; 0.0033 0.1672 0.7166; 0.1637 0.4038 0.7175; 0.9950 0.6654 0.2318; 0.9983 0.4953 0.4782; 0.9916 0.6583 0.7103; 0.3318 0.1701 0.2309; 0.5044 0.4118 0.2172; 0.5009 0.2490 0.4823; 0.4991 0.9282 0.2249; 0.5040 0.9303 0.7169; 0.8383 0.2450 0.9501; 0.6738 0.9980 0.4727; 0.8373 0.2443 0.4879; 0.6707 0.1658 0.7137; 0.8330 0.4120 0.7126; 0.6660 0.4943 0.9441; 0.8351 0.9169 0.2195; 0.6679 0.4940 0.4945; 0.8349 0.7517 0.4731; 0.6770 0.6637 0.7219", "Zn": "0.0049 0.1676 0.2228; 0.1671 0.4068 0.2166; 0.1740 0.9401 0.2227; 0.1716 0.9467 0.7201; 0.3335 0.0083 0.9682; 0.3350 0.0139 0.4737; 0.3262 0.1644 0.7099; 0.5008 0.4148 0.7234; 0.3331 0.4874 0.9635; 0.3173 0.6508 0.7240; 0.6728 0.9994 0.9696; 0.8328 0.7546 0.9701", "Sn": "0.0019 0.4948 0.9637; 0.1544 0.7665 0.9598; 0.1563 0.7651 0.4812; 0.4951 0.2487 0.9519; 0.4995 0.7553 0.9541; 0.3254 0.6606 0.2150; 0.3326 0.4815 0.4743; 0.5035 0.7535 0.4848; 0.6660 0.1614 0.2221; 0.8311 0.4129 0.2281; 0.6728 0.6658 0.2162; 0.8392 0.9184 0.7269", "N": "0.9842 0.0022 0.2222; 0.1689 0.2454 0.2221; 0.9959 0.1672 0.4855; 0.1485 0.4094 0.4863; 0.9987 0.0110 0.7194; 0.1584 0.2481 0.7149; 0.9968 0.1695 0.9527; 0.1664 0.4047 0.9465; 0.9980 0.5061 0.2241; 0.1517 0.7440 0.2223; 0.9908 0.6572 0.4713; 0.1552 0.9321 0.4625; 0.9925 0.4966 0.7168; 0.1503 0.7386 0.7184; 0.9921 0.6651 0.9694; 0.1568 0.9333 0.9789; 0.3512 0.0115 0.2277; 0.4988 0.2529 0.2193; 0.3346 0.1905 0.4527; 0.5183 0.4096 0.4535; 0.3476 0.9991 0.7124; 0.5135 0.2459 0.7136; 0.3228 0.1753 0.9871; 0.5100 0.4222 0.9848; 0.3414 0.4890 0.2325; 0.5007 0.7589 0.2195; 0.3297 0.6673 0.4611; 0.5136 0.9202 0.4720; 0.3263 0.4866 0.7045; 0.5188 0.7530 0.7193; 0.3262 0.6664 0.9778; 0.5055 0.9225 0.9679; 0.6703 0.9888 0.2411; 0.8361 0.2468 0.2206; 0.6703 0.1668 0.4710; 0.8327 0.4139 0.4781; 0.6663 0.0064 0.6994; 0.8310 0.2514 0.7155; 0.6772 0.1688 0.9631; 0.8243 0.4089 0.9613; 0.6612 0.4969 0.2194; 0.8413 0.7542 0.2432; 0.6740 0.6564 0.4709; 0.8368 0.9143 0.4708; 0.6778 0.5034 0.7186; 0.8340 0.7414 0.6984; 0.6692 0.6558 0.9653; 0.8427 0.9190 0.9753"}}, "run_times": ["one route's r²SCAN+rVV10 relaxations and elastic bands in our DFT code, with starts and steps from PET-MAD (96 atoms): 936 s on 8 vCPUs (AMD EPYC 9755).", "a search for paths with PET-MAD, and its r²SCAN+rVV10 saddles in our DFT code, 2 runs (96 atoms): 2,197 to 6,250 s each on 16 vCPUs (Intel Xeon 6975P-C).", "r²SCAN+rVV10 single points in our DFT code, with a search for lower electronic states and Bader charges (96 atoms): 744 s on 8 vCPUs (AMD EPYC 9755).", "the phases, bands and saddle relaxed again in r²SCAN, in our DFT code, with steps from PET-MAD (96 atoms): 491 s on 8 vCPUs (AMD EPYC 9755).", "r²SCAN single points in our DFT code, with a search for lower electronic states (96 atoms): 543 s on 8 vCPUs (AMD EPYC 9755).", "the phases, bands and saddle relaxed again in PBEsol, in our DFT code, with steps from PET-MAD (96 atoms): 557 s on 8 vCPUs (AMD EPYC 9755).", "PBEsol single points in our DFT code, with a search for lower electronic states (96 atoms): 690 s on 8 vCPUs (AMD EPYC 9755).", "the phases, bands and saddle relaxed again in LDA, in our DFT code, with steps from PET-MAD (96 atoms): 387 s on 8 vCPUs (AMD EPYC 9755).", "LDA single points in our DFT code, with a search for lower electronic states (96 atoms): 549 s on 8 vCPUs (AMD EPYC 9755).", "HSE06 single points in our DFT code, with a search for lower electronic states (96 atoms): 112 s on one H100.", "r²SCAN+rVV10 single points in our DFT code, with a search for lower electronic states and Berry phases (96 atoms): 248 s on 8 vCPUs (Intel Xeon 6975P-C).", "r²SCAN single points in our DFT code, with a search for lower electronic states and Berry phases (96 atoms): 263 s on 8 vCPUs (AMD EPYC 9755).", "PBEsol single points in our DFT code, with a search for lower electronic states and Berry phases (96 atoms): 169 s on 8 vCPUs (AMD EPYC 9755).", "LDA single points in our DFT code, with a search for lower electronic states and Berry phases (96 atoms): 133 s on 8 vCPUs (AMD EPYC 9755)."]}